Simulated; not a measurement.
{"formula": "Cu3FeS4", "space_group": "I-42m", "property": "orbital make-up of the electronic states", "method": {"name": "r²SCAN, with Löwdin's projections of the states", "program": "our DFT code", "known_error": "In our tests on 61 crystals, our DFT code and VASP agreed within 0.05 eV on a centre and 1 point on a share nine times in ten, but another choice of orbitals often changes a share by 10 to 60% of itself, and typically moves a centre by 0.1 eV, or by 0.3 for an early metal's d and 0.7 for a metal's p."}, "notes": ["Our DFT code projects the states on free atoms' orbitals, made orthogonal by Löwdin's method, and our own script averages over energy, so counts and shares are approximate.", "A shell's centre is the mean energy of the middle 80% of its filled states, over all its element's atoms, and its marks are the means around their 10% and 90% points. Its count includes its share of the bonds, so a formally empty shell has one too.", "Energies are from the Fermi level, and states are counted down to −12 eV, or −17 for S 3p. A shell may have gaps between its marks, so its centre is a mean and needn't be a level. Weight in a distant band can pull a mark far out, and the centre too.", "Densities of states are of both spins, and are converged to about 5%, except beside narrow peaks and in dips. Those at the Fermi level are averaged over about 0.1 eV, so beside a steep edge they take in its tail.", "The rest of the states lies in shells that aren't named, such as most elements' outer s, or in no orbital, as between the atoms. Most metals' empty p shells aren't projected on, so their neighbours' counts and shares take in part of that weight.", "The remaining notes are on the crystal's structure and ground state.", "Without a U, r²SCAN can turn an insulating sulfide or selenide with moments into a metal, as r²SCAN did GaV₄S₈ in our tests, though most such metals had no gap in HSE06 either.", "r²SCAN can give a metal moments that are too large, or that the real one lacks, and can choose the wrong order."], "values": {"filled_shells": {"Cu 3d": {"electrons_per_atom": 9.6, "centre_eV": -2.47, "lower_mark_eV": -4.3, "upper_mark_eV": -0.9}, "Fe 3d": {"electrons_per_atom": 6.2, "centre_eV": -3.84, "lower_mark_eV": -5.5, "upper_mark_eV": -1.1}, "S 3p": {"electrons_per_atom": 4.9, "centre_eV": -3.66, "lower_mark_eV": -5.5, "upper_mark_eV": -0.6}}, "states_at_the_fermi_level_per_eV_per_atom": 0.47, "mean_states_per_eV_per_atom_in_ranges_from_the_fermi_level": {"−1.5 to 0 eV": 0.97, "−0.3 to 0 eV": 0.65, "0 to 0.3 eV": 0.36, "0 to 1.5 eV": 0.46}, "shares_at_the_fermi_level_percent": {"S 3p": 54, "Cu 3d": 37, "Fe 3d": 4, "the rest": 4}, "states_at_the_fermi_level_per_eV_per_atom_of_its_element": {"Cu 3d": 0.47, "Fe 3d": 0.16, "S 3p": 0.51}}, "structure": {"cell": {"a": 5.217, "c": 10.362}, "sites": [["Cu", "2a", 0, 0, 0], ["Cu", "4d", 0, 0.5, 0.25], ["Fe", "2b", 0, 0, 0.5], ["S", "8i", 0.2477, 0.2477, 0.3758]], "relaxed_in": "r²SCAN", "starting_structure": "a calculated one from the Materials Project"}, "ground_state": {"method": "r²SCAN", "program": "our DFT code", "energy_above_hull_meV_per_atom": 5, "magnetic_order": "ferromagnetic"}, "notes_on_the_results": {"notes": ["Within 1.5 eV of the Fermi level the density of states, per eV and atom and averaged over about 0.1 eV, is highest (1.22) at −1.45 eV. It stays above half of that from −2.93 to −0.12 eV. Within 1.5 eV of the Fermi level it is lowest (0.23) at +0.50 eV."]}, "run_times": {"this_property": ["Our DFT code, r²SCAN single point with density of states (8 atoms, 8×8×8 k-mesh, 14×14×14 k-mesh for the density of states, spin-polarised): 57 s on 16 vCPUs (Intel Xeon)."]}}